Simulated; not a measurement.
{"formula": "Au7P10I", "space_group": "P-62m", "property": "Bader charges", "method": {"name": "r²SCAN, with Bader's analysis of the density", "program": "our DFT code", "known_error": "In our tests on over 100 crystals, our DFT code's and VASP's mean charges of an element differed by 0.01 e in the median, and by about 0.3 e at most, in perchlorates, where our DFT code's match a calculation with all the electrons."}, "notes": ["Sites are numbered by element in the order of the structure's list, and are given only where an element's atoms differ by 0.05 e or more.", "A Bader charge is not an oxidation state: in a salt it's usually smaller, and in an alloy it also counts how the atoms share the space.", "Our own script averages the atoms' charges, and gives any maximum of the density on a bond between two like atoms of a non-metal or metalloid to those atoms.", "The values leave out spin–orbit coupling.", "The remaining notes are on the crystal's structure and ground state.", "A real form can lie above another if it is made at high pressure or temperature. DFT can also misrank two forms, as r²SCAN puts rutile above anatase, and hcp Co above bcc."], "caution": "The crystal's structure or ground state is in some doubt; see the notes after the results.", "structure": {"cell": {"a": 6.224, "c": 11.288}, "sites": [["Au", "2c", "1/3", "2/3", 0], ["Au", "2e", 0, 0, 0.2711], ["Au", "3g", 0.448, 0, 0.5], ["P", "4h", "1/3", "2/3", 0.2058], ["P", "6i", 0.3749, 0, 0.2967], ["I", "1a", 0, 0, 0]], "relaxed_in": "r²SCAN", "starting_structure": "a calculated one from the Materials Project"}, "values": {"mean_charges_e": {"Au": -0.08, "P": 0.09, "I": -0.34}, "charges_of_unlike_sites_e": {"Au1": -0.02, "Au2": -0.14, "Au3": -0.07}, "mean_basin_volumes_Å3": {"Au": 25.1, "P": 16.6, "I": 36.9}}, "ground_state": {"method": "r²SCAN", "program": "our DFT code", "energy_above_hull_meV_per_atom": 15, "magnetic_order": "none"}, "notes_on_the_results": {"notes": ["The remaining notes are on the crystal's structure and ground state.", "The crystal lies 15 meV per atom above another structure of this formula, a measured one (COD 2105398) in space group P-31m.", "In our tests on compounds of Rh, Ir, Pd, Pt or Au with oxygen or a halogen, so narrow a gap in r²SCAN was typically 45 to 65% narrower than HSE06's, which may itself be too wide."]}, "run_times": {"this_property": ["Our DFT code, r²SCAN single point with Bader charges (18 atoms, 144 k-points): 45 s on 4 vCPUs (AMD EPYC)."]}}